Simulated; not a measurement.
{"formula": "PuRhH3", "space_group": "Pm-3m", "property": "relaxed structure and formation energy", "method": {"name": "r²SCAN", "program": "dft", "known_error": "On compounds of Pa to Cm in our tests, with or without rVV10, it missed over 50 measured formation enthalpies by 0.07 to 0.08 eV per atom and 147 volumes by 2.2% on average."}, "notes": ["A learned potential took the relaxation's first steps, and DFT finished it. No distortion of lower symmetry was looked for, except any that an order of spins or orbitals brings, so the crystal may be unstable against one.", "The values with spin–orbit coupling rest on a further run, with no atom moved and the spins started along c. All the others leave it out. With Pa to Cm we haven't tested the coupling's effect on the formation energy against measurement, and it can differ much between functionals and between programs.", "The hull is built from a list of measured and predicted phases of these elements, in the same method. Most of those were relaxed by a learned potential and then loosely by DFT, which in a few left the potential's cell as it was.", "In our tests the cohesive energies of 22 transition metals missed by 0.4 eV per atom on average, and a compound carries its elements' errors in proportion.", "In our tests the cohesive energies of Th to Cm missed by up to 1 eV per atom.", "The density takes Pu's mass number as 244.", "The states at the Fermi level are averaged over about 0.1 eV.", "The formation energy leaves out zero-point energy, which matters with so much hydrogen.", "Our list of phases has no other structure of this formula, so none was compared.", "A partly filled 5f shell has several states in r²SCAN, and a calculation can end in one that is up to 0.1 eV per atom above the lowest, with another gap and another ranking of the magnetic orders. In our tests, r²SCAN's volumes for metals with moments on plutonium ran from 6% too small to 10% too large.", "The moments on plutonium are the spins alone, without the orbital moment, which opposes the spin and is usually as large or larger. The real moments on plutonium, and their order, may be quite different, and in many such metals they vanish. With five 5f electrons plutonium's real moment is about 1 μB at most, and with six it is zero, so a larger spin here doesn't mean a larger real moment.", "Plutonium has no stable isotope, so this crystal is radioactive.", "DFT can miss strong correlation in the 5f bands of plutonium, so the real states at the Fermi level may be quite different.", "r²SCAN can give a metal moments that are too large, or that the real one lacks, and can choose the wrong order."], "caution": "Some of these results are doubtful; see the notes after them.", "values": {"formation_energy_eV_per_atom": -0.505, "energy_above_hull_meV_per_atom": 14, "cohesive_energy_eV_per_atom": 3.64, "band_gap_eV": 0.0, "states_at_fermi_level_per_eV_per_atom": 0.69, "unenhanced_sommerfeld_coefficient_mJ_per_K2_per_mol_of_atoms": 1.63, "density_g_per_cm3": 11.35, "volume_Å3_per_atom": 10.24, "magnetic_order": "ferromagnetic", "kind_of_order_is_decided_in_this_method": false, "net_moment_μB_per_formula_unit": 5.66, "formation_energy_with_spin_orbit_eV_per_atom": -0.485, "band_gap_with_spin_orbit_eV": 0.0, "states_at_fermi_level_with_spin_orbit_per_eV_per_atom": 0.63, "dimensions_of_bonding": 3, "is_polar": false, "nearest_neighbours_Å": {"Rh–H": 1.86, "Pu–H": 2.63}, "neighbours": {"Pu": "12 H at 2.63 Å and 8 Rh at 3.22 Å [PuH₁₂ cuboctahedron]", "Rh": "6 H at 1.86 Å and 8 Pu at 3.22 Å [RhH₆ octahedron]", "H": "2 Rh at 1.86 Å (180° apart) and 4 Pu at 2.63 Å"}, "shortest_distances_of_other_pairs_Å": {"Pu–Pu": 3.71, "Rh–Rh": 3.71}, "lowest_mixture_of_other_formulas": [{"formula": "Pu2RhH6", "space_group": "I4/mmm", "share_of_atoms": 0.48, "formation_energy_eV_per_atom": -0.559, "structure_is_by_analogy": true}, {"formula": "PuRhH4", "space_group": "Cmcm", "share_of_atoms": 0.4, "formation_energy_eV_per_atom": -0.476, "structure_is_from": "Alexandria"}, {"formula": "Pu2Rh6H", "space_group": "Fm-3m", "share_of_atoms": 0.12, "formation_energy_eV_per_atom": -0.501, "structure_is_from": "Alexandria"}], "energy_above_that_mixture_meV_per_atom": 14}, "structure": {"cell": {"a": 3.714}, "sites": [["Pu", "1a", 0, 0, 0], ["Rh", "1b", 0.5, 0.5, 0.5], ["H", "3c", 0, 0.5, 0.5]], "relaxed_in": "r²SCAN", "before_relaxation": {"source": "a calculated one from the Alexandria database", "space_group": "Pm-3m", "cell": {"a": 3.697}, "sites": [["Pu", "1a", 0, 0, 0], ["Rh", "1b", 0.5, 0.5, 0.5], ["H", "3c", 0, 0.5, 0.5]]}}, "notes_on_the_results": {"notes": ["Through its 12 H, Pu shares faces with 6 Pu and 8 Rh, and corners with 12 Pu. Through its 6 H, Rh shares faces with 8 Pu, and corners with 6 Rh (Rh–H–Rh 180°).", "The formation energy is relative to distorted δ-Pu (not its usual form, antiferromagnetic in r²SCAN, unlike the real metal), fcc Rh and H₂ molecules.", "The relaxed crystal is itself among the listed phases, one from Alexandria.", "The magnetic order is undecided, since an order that lay near or below parallel spins in rougher runs has no final run on this structure.", "A distortion to a lower symmetry strains the crystal by up to 0.2%, which is averaged out in the structure that is given."]}, "run_times": {"relaxation_and_ground_state": ["The learned potential PET-OMat, first guess at the structure, which DFT may not use (5 atoms): 12 s on 4 vCPUs (AMD EPYC).", "r²SCAN single point, 11 runs (spin-polarised): from 6 s (5 atoms, 256 k-points) to 84 s (10 atoms, 882 k-points) on 4 vCPUs (Intel Xeon), summing to 4.9 min.", "r²SCAN relaxation (5 atoms, 686 k-points, spin-polarised, 5 steps): 34 s on 4 vCPUs (Intel Xeon).", "r²SCAN relaxation, 4 runs (10 atoms, spin-polarised): from 26 s (350 k-points, 5 steps) to 1.8 min (882 k-points, 5 steps) on 16 vCPUs (Intel Xeon), summing to 4.0 min.", "r²SCAN single point with band energies (5 atoms, 1,694 k-points, bands at 370 k-points, spin-polarised): 14 s on 16 vCPUs (Intel Xeon).", "r²SCAN single point with density of states (5 atoms, 432 k-points, 3,456-point k-mesh for the density of states, spin-polarised): 30 s on 4 vCPUs (Intel Xeon).", "r²SCAN+SOC single point with density of states (5 atoms, 432 k-points, 3,456-point k-mesh for the density of states): 58 s on 16 vCPUs (Intel Xeon).", "Together these used 1.8 vCPU-hours."]}}